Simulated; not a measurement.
{"property": "core-level binding energies and their shifts (XPS)", "surface": "Ru(0001), with a full layer of H in fcc hollows", "species": "InCl3 (indium trichloride), adsorbed whole. Its In is bonded to 1 Ru of the surface.", "structure_from": "r²SCAN+rVV10 in our DFT code relaxed it, after a search with a learned potential. It's the lowest structure found in which the adsorbate stays whole, and its reactions, which may lead lower, weren't searched for. In that functional it lies at -1.06 eV from the clean slab and the free adsorbate.", "series": ["Core levels after adsorption of the compounds MCl3 on Ru(0001), with a full layer of H in fcc hollows, changing the central atom M", "Core levels after adsorption of InCl3 on Ru(0001), changing how the surface is ended"], "slab": "The slab was cut from the bulk crystal, with 4 atomic layers. The lowest 2 are held at the bulk's places. Here its cell has 64 Ru, 16 H, In and 3 Cl in all, on 1.01 nm², which makes 0.99 of the added species per nm².", "definition": "A binding energy is the energy that takes one electron out of that atom's core shell, with the other electrons relaxed and the nuclei held, as in the main line of an X-ray photoelectron spectrum (XPS). It counts from the Fermi level. For a shift from a gas, the clean face's work function is added. A shift is this line less the other, so that a positive one is a higher binding energy. Its initial-state part is the change in the depth of the shell's Kohn–Sham level without a hole, and its final-state part is the rest, which is negative where the hole is better screened. Satellites, multiplets and vibrations are left out.", "method": "Plane-wave PAW DFT in VASP 6.6.1, in r²SCAN, RPBE and PBEsol, all on that one structure, with a cutoff of 450 eV, real-space projectors, Gaussian smearing of 0.15 eV, a shifted 3×3 mesh, and the Coulomb kernel cut off across the vacuum. The PAW files are Ru, H, In_d and Cl_GW. Each energy is the difference of two self-consistent total energies, with and without the hole (ΔSCF). The hole is spherical and has no spin, and the rest of the core is frozen. The runs have no spin. The electron goes to the Fermi level. Our own classical correction, for a charge and its mirror image with the calculated dipole, takes out the repulsion of the hole's periodic images. Charges are Bader's, from critic2, and count the hole's own. They're only a rough guide to a shift, since a hole makes its atom's basin swell, and the border between two atoms of one element moves easily. So a species' gain of Bader electrons overstates what the hole draws from the slab, most of all where its atom is bonded to the surface. A bond here is a distance within about 0.4 Å of the sum of two covalent radii.", "scale": "The calculation gives only differences, so each functional is made to match one measured line of each element, which no shift depends on: In 3d5/2 at 443.9 eV from the Fermi level in indium (as given by the X-Ray Data Booklet); Cl 2p3/2 at 207.39 eV in HCl gas (as given by Beach, 1985); Ru 3d5/2 at 280 eV from the Fermi level in ruthenium (as given by the X-Ray Data Booklet).", "known_errors": "Our lab check was on faces of metals, clean and with atoms or small molecules. r²SCAN missed 19 measured shifts of the substrate's own top atoms by 0.07 eV on average, or 20% of their mean size (RPBE by 0.06 eV and PBEsol by 0.06 eV), and by 0.1 at most, and had the right sign in 15 of the 15 of 0.2 eV or more. It missed 34 binding energies by 0.20 eV on average, or 0.05% (RPBE by 0.26 eV and PBEsol by 0.27 eV), and by 0.7 at most. In a change of those from one species or surface to another it missed by 0.29 eV, or 23% of the changes' mean size. That met our own marks. It had no case like this one, with such a species on this sort of substrate, so these values' errors may be larger. The scale of In is set in a metallic crystal, and carries over to other materials less well. On such scales r²SCAN's binding energies of gases were off from measurements by -0.1 to +0.1 eV for Sn, -1.2 to -0.3 eV for Ti, -1.1 to -0.3 eV for Cr, +0.3 to +0.4 eV for Fe and +0.2 to +0.9 eV for Co (at most 0.3%), and no other element was tested. A distance between such a line and another element's has that error too, and shifts between like compounds should be surer. On the molecules by which we chose the PAW files, r²SCAN's shifts differed on average from those of all-electron PySCF, whose whole core relaxes, by 0.04 eV for In (2%; 3 molecules; 0.08 eV in the final-state part alone), 0.09 eV for Cl (3%; 7 molecules; 0.03 eV in the final-state part alone) and 0.34 eV for Ru (5%; 3 molecules; 0.07 eV in the final-state part alone). In tests on Al, Cu or Ru, a line moved by 0.02 eV on average and 0.07 at most with the holes twice as far apart, at the same coverage (6 holes, in PBEsol); by 0.01 eV on average and 0.02 at most with a finer k-mesh (6 holes, in PBEsol); by 0.04 eV on average and 0.14 at most with a cutoff of 600 eV and exact projectors (6 holes, in r²SCAN). At the top of a tall species the holes' distance moved one by 0.11 eV. No thicker slab of a metal was tested. No shift of a surface species from a free molecule was checked against measurements, and such a one also has the error of the face's vacuum level. The lines are for this coverage, and include the field of the species in the other cells. In three PBEsol tests outside metals, a quarter of the coverage moved a line by 0.14 to 0.37 eV, or 14 to 27% of the species' change to the vacuum level. A line also depends on its structure: bonds 0.02 Å shorter moved one molecule's Hf 4f by 0.22 eV.", "substrate": {"about": "Its own lines are of a hole in a supercell of 96 atoms of the bulk crystal, at the slab's calculated lattice. The scales' crystals have lattices of their own, so even a pure metal's line can differ a little from the one that sets its scale.", "binding_energy_eV": {"Ru 3d5/2": {"r²SCAN": 279.99, "RPBE": 280.0, "PBEsol": 279.99}}, "clean_face's_work_function_eV": {"r²SCAN": 5.0, "RPBE": 4.84, "PBEsol": 5.03}, "work_function_with_the_species_in_r²SCAN_eV": 6.37}, "lines": [{"line": "In 3d5/2", "atom": "In1", "which_is": "In in InCl3, bonded to 3 Cl, and to Ru of the surface", "atoms_like_it_with_itself": 1, "bond_lengths_ang": {"Cl": [2.36, 2.36, 2.36], "surface Ru": [2.9]}, "height_over_the_clean_face's_outermost_heavy_atom_ang": 3.0, "binding_energy_eV": {"r²SCAN": 444.11, "RPBE": 444.04, "PBEsol": 444.02}, "shifts": [{"from": "free InCl3's In bonded to 3 Cl", "eV": {"r²SCAN": -4.18, "RPBE": -4.17, "PBEsol": -4.1}, "initial-state_part_in_r²SCAN_eV": -1.64, "final-state_part_in_r²SCAN_eV": -2.54}], "in_r²SCAN": {"bader_charge_without_and_with_the_hole_e": [1.51, 1.67], "species'_gain_of_bader_electrons_with_the_hole": 0.74, "correction_for_the_hole's_images_already_included_eV": -0.03}}, {"line": "Cl 2p3/2", "atom": "Cl2", "which_is": "Cl in InCl3, bonded to In", "atoms_like_it_with_itself": 3, "bond_lengths_ang": {"In": [2.36]}, "height_over_the_clean_face's_outermost_heavy_atom_ang": 3.5, "binding_energy_eV": {"r²SCAN": 197.4, "RPBE": 197.44, "PBEsol": 197.45}, "shifts": [{"from": "free InCl3's Cl bonded to In", "eV": {"r²SCAN": -3.53, "RPBE": -3.56, "PBEsol": -3.48}, "initial-state_part_in_r²SCAN_eV": -1.53, "final-state_part_in_r²SCAN_eV": -2.0}], "in_r²SCAN": {"bader_charge_without_and_with_the_hole_e": [-0.58, 0.06], "species'_gain_of_bader_electrons_with_the_hole": 0.48, "correction_for_the_hole's_images_already_included_eV": -0.11}}, {"line": "Ru 3d5/2", "atom": "Ru3", "which_is": "surface Ru bonded to 3 H and 9 Ru, and to In of the species", "atoms_like_it_with_itself": 1, "bond_lengths_ang": {"H": [1.78, 1.79, 1.79], "Ru": "2.67 to 2.72", "species In": [2.9]}, "height_over_the_clean_face's_outermost_heavy_atom_ang": 0.1, "binding_energy_eV": {"r²SCAN": 279.75, "RPBE": 279.77, "PBEsol": 279.74}, "shifts": [{"from": "the substrate's own line", "eV": {"r²SCAN": -0.24, "RPBE": -0.23, "PBEsol": -0.26}, "initial-state_part_in_r²SCAN_eV": -0.27, "final-state_part_in_r²SCAN_eV": 0.03}], "in_r²SCAN": {"bader_charge_without_and_with_the_hole_e": [0.06, -0.25], "correction_for_the_hole's_images_already_included_eV": 0.0}}], "agreement_of_the_functionals": {"shifts_whose_sign_they_agree_on": 3, "shifts_whose_sign_they_disagree_on": 0, "their_mean_span": "0.06 eV, or 2% of the shifts' mean size"}, "clean_face's_top_atoms'_binding_energies_in_r²SCAN_eV": ["Ru bonded to 3 H and 9 Ru, 0.0 Å deep: 279.77", "Ru bonded to 12 Ru, 2.1 Å deep: 280.10"], "structure": {"about": "In Å, with z along the outward normal. The atoms with lines are numbered, and the rest of the species and the slab's nearest atoms follow.", "cell_ang": [[10.788, 0.0, 0.0], [-5.394, 9.343, 0.0], [0.0, 0.0, 20.0]], "atoms": ["In1 0.00 0.00 0.00", "Cl2 -0.99 -2.07 0.58", "Ru3 0.00 0.01 -2.90", "Cl 2.28 0.18 0.60", "Cl -1.30 1.88 0.60", "H -1.34 -0.69 -1.95", "H 0.06 1.52 -1.95", "H 1.28 -0.80 -1.95", "Ru 0.00 -1.55 -5.07", "Ru 1.35 0.78 -5.07", "Ru -1.35 0.79 -5.07", "Ru -1.35 2.36 -2.97", "Ru 2.72 0.01 -2.97", "Ru 1.36 -2.35 -2.98", "Ru 1.36 2.36 -2.98", "Ru -2.72 0.01 -2.98", "Ru -1.35 -2.34 -2.96", "H 0.04 -3.14 -1.94", "H -2.74 1.55 -1.95", "H 2.72 1.61 -1.94", "H -2.72 -3.13 -1.93", "H 4.08 -0.79 -1.93", "H -1.35 3.93 -1.93"]}, "run_times": ["the ground state of a slab in VASP, in PBEsol and then RPBE and then r²SCAN (84 atoms): 1,644 s on 16 vCPUs (AMD EPYC).", "a core hole of a slab in VASP, in PBEsol and then RPBE and then r²SCAN, 3 runs (84 atoms): 1,112 to 2,381 s each on 16 vCPUs (AMD EPYC, Intel Xeon)."]}